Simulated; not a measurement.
{"formula": "KNbPdTe3", "space_group": "P2_1/m", "property": "surface energy and work function", "of": {"face": "(1 0 0)", "termination": "K, with Te at 1.59 Å beneath it as cut"}, "method": {"name": "r²SCAN+rVV10 on a slab", "program": "dft", "known_error": "In our r²SCAN tests, work functions were 0.2 eV too low on average and up to 0.7 (37 faces of 16 crystals), and five elements' mean surface energies within 21% of measurement; compounds' are untested."}, "notes": ["The surface stress is rough: in our test on one face of a metal, it went from 0.8 to 1.9 N/m with the mesh and the thickness.", "The cut breaks 19.1 K–Te (3.45 to 4.17 Å) bonds per nm², for the two new faces together.", "The slab is bare and stoichiometric. A learned potential (PET-OMat) chose its cut and starting positions, from which r²SCAN+rVV10 relaxed it. A reconstruction may have been missed, and no other thickness was tried.", "The values leave out spin–orbit coupling."], "caution": "The crystal's structure or ground state is in some doubt; see the notes after the results.", "values": {"surface_energy_J_per_m2": 0.42, "work_function_eV": 2.29, "tensile_surface_stress_averaged_over_directions_N_per_m": -0.1, "outer_atoms_move_out_from_slab_middle_A": {"K": -0.41}}, "structure": {"cell": {"a": 8.687, "b": 3.936, "c": 10.664, "beta": 114.15}, "sites": [["K", "2e", 0.0178, 0.25, 0.2912], ["Pd", "2e", 0.5328, 0.25, 0.6137], ["Nb", "2e", 0.4639, 0.25, 0.1815], ["Te", "2e", 0.3319, 0.25, 0.8807], ["Te", "2e", 0.7001, 0.25, 0.4422], ["Te", "2e", 0.7818, 0.25, 0.8636]], "relaxed_in": "r²SCAN+rVV10", "starting_structure": "a calculated one from the Open Quantum Materials Database", "slab": {"atoms": 24, "thickness_A": 15.9, "surface_cell": {"a": 3.94, "b": 10.66, "gamma": 90.0}}}, "ground_state": {"method": "r²SCAN+rVV10", "program": "dft", "energy_above_hull_meV_per_atom": 0, "magnetic_order": "none"}, "notes_on_the_results": {"notes": ["The remaining notes are on the crystal's structure and ground state.", "The ground state's bands, in r²SCAN+rVV10, touch or overlap only slightly, and that functional can close a real gap."]}, "run_times": {"this_property": ["The learned potential PET-OMat, first guess at the structure, which DFT may not use (12 atoms): 9 s on 4 vCPUs (AMD EPYC).", "The learned potential PET-OMat, screening and relaxations of candidate slabs, 3 runs (at most 112 atoms): from 37 s (1 face) to 2.8 min (13 faces) on 16 vCPUs, summing to 4.5 min.", "r²SCAN+rVV10 relaxation in a fixed cell, 3 runs (24 atoms, cell with vacuum): from 6.5 min (50 k-points, 7 steps) to 10 min (40 k-points, 7 steps) on 16 vCPUs, summing to 24 min.", "r²SCAN+rVV10 single point, 6 runs: from 63 s (12 atoms, 686 k-points) to 2.4 min (24 atoms, 84 k-points, cell with vacuum) on 16 vCPUs (AMD EPYC), summing to 9.8 min.", "Together these used 10 vCPU-hours.", "These runs were for 3 cuts of its faces together."]}}